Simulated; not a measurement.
{"formula": "ZnCo2O4", "space_group": "Fd-3m", "property": "an insulator's quasiparticle gap, with spin–orbit coupling", "method": {"name": "G₀W₀ with spin–orbit coupling, starting from the crystal as relaxed in r²SCAN+U (U = 2.3 eV on Co)", "program": "dft", "run_in": "G₀W₀ with spin–orbit coupling", "as_run": ["G₀W₀ from r²SCAN, by the DFT code, on the structure that r²SCAN+U relaxed in the DFT code, with the screening's full dependence on frequency and without phonons. Each band edge is then moved as spin–orbit coupling moves it in r²SCAN. G₀W₀'s gap includes the effect of the self-energy's off-diagonal terms."], "by_quantity": ["band gap, least direct gap: G₀W₀ from r²SCAN, plus r²SCAN's shift by spin–orbit coupling"], "in_general": "One step of many-body perturbation theory corrects the band edges, usually r²SCAN's. With elements beyond Ni, each then moves as spin–orbit coupling moves it in r²SCAN. Excitons and phonons are left out. On 23 heavy-atom crystals it missed measured gaps by 0.2 eV on average and 0.9 at worst, mostly too wide. Beyond those, CsF's was 0.8 too narrow. Those tests extrapolated the basis, where this calculation takes the DFT code's correction for it, and their errors needn't hold where compact d or f levels form a band edge. None of these tests had the self-energy's off-diagonal terms. The DFT code calculates the quasiparticle levels, and r²SCAN's with and without the coupling. Our own scripts extrapolate the first in k-points, apply the DFT code's correction for the incomplete basis and the effect of its off-diagonal terms, interpolate them onto the crystal's denser bands, and add the coupling's effect.", "caveats": ["No parameter was fitted to measurement, but r²SCAN is G₀W₀'s usual start here because it came nearest to measured gaps in tests, which may have included this crystal."]}, "caution": "Some of these results are doubtful; see the notes after them.", "structure": {"origin_choice": 2, "cell": {"a": 8.068}, "sites": [["Zn", "8a", 0.125, 0.125, 0.125], ["Co", "16d", 0.5, 0.5, 0.5], ["O", "32e", 0.2638, 0.2638, 0.2638]], "relaxed_in": "r²SCAN+U (U = 2.3 eV on Co)", "starting_structure": "a calculated one from the Materials Project"}, "values": {"band_gap_by_G₀W₀_plus_r²SCAN's_shift_by_spin–orbit_coupling_in_eV": 2.57, "least_direct_gap_by_G₀W₀_plus_r²SCAN's_shift_by_spin–orbit_coupling_in_eV": 2.6, "excess_of_the_least_direct_gap_over_the_band_gap_by_G₀W₀_plus_r²SCAN's_shift_by_spin–orbit_coupling_in_eV": 0.03}, "notes_on_the_results": {"notes": ["G₀W₀ from r²SCAN, by the DFT code, on the structure that r²SCAN+U relaxed in the DFT code, with the screening's full dependence on frequency and without phonons. Each band edge is then moved as spin–orbit coupling moves it in r²SCAN. G₀W₀'s gap includes the effect of the self-energy's off-diagonal terms.", "Band gap in G₀W₀, with spin–orbit coupling: 2.57 eV, indirect, from a point near k = (1, 0.17, 0.17) to a point near k = (0.92, 0, 0). At their nearest, the two edges' k-points lie 0.19 Å⁻¹ apart. The least direct gap is 2.60 eV, at X. Other k-points, in another valley or along a flat band, lie so near an edge in energy that whether the gap is direct is too close to tell. Taken at face value, the valence band is 0.20 eV lower at L than at a point near k = (1, 0.17, 0.17). Here k is in the reciprocal axes of the conventional cell. Without the coupling the band gap is 2.57 eV. The steps and the error that follow are of that gap.", "In r²SCAN, G₀W₀'s two edge states lie 1.64 eV apart. With bare exact exchange in place of r²SCAN's exchange and correlation they would lie 16.5 eV apart, so screening and the bands' mixing together take back 13.9 eV. The quasiparticles' weights Z are 0.67 at the top and 0.70 at the bottom.", "Convergence: 64 k-points, with the screening and the empty bands cut off at 100 eV, give an unconverged 2.64 eV between the two states that form the edges once the basis is corrected, but before the bands mix. Extrapolating the mesh, from 16 and 64 points, changes that by 0.00 eV. The DFT code's own correction for the incomplete basis, taken from two further runs on that finer mesh, one without it and one with it and with the program's own choice of bands and screening cutoff, changes it by −0.07 eV. The self-energy's off-diagonal terms, which let the bands mix, are from one more run on that mesh, and change the gap by 0.00 eV. An edge lies between the mesh's points, where the correction is interpolated. The numerical error is about ±0.25 eV, mostly from the basis. That error's share from the basis isn't measured for this crystal, but is taken as 40% of the correction, and at least 0.25 eV. That of the mixing isn't estimated, and is left out.", "Where r²SCAN mixes Zn's filled 3d levels into the valence top, the off-diagonal terms can undo part of that and raise the top, though no second code has checked by how much. The weights Z, the gaps between the same states and any remark on the bands' order are for the states before they mix. The compact d levels of Co and Zn converge very slowly with the basis in GW, so where they form a band edge, the gap rests on the DFT code's correction for that basis, and may be off by a few tenths of an eV. But its accuracy isn't established for Co and Zn, where the error may be larger. If the gap lies between d levels of Co, it is among the least sure in GW, and two starts can differ by over 0.5 eV.", "The self-energy's off-diagonal terms, which G₀W₀ usually leaves out, are included here. They change its band gap by 0.00 eV, and that figure may be off by an amount that isn't measured for this crystal."], "on_the_method": {"caveats": ["Where r²SCAN mixes Zn's filled 3d levels into the valence top, the off-diagonal terms can undo part of that and raise the top, though no second code has checked by how much. The weights Z, the gaps between the same states and any remark on the bands' order are for the states before they mix. The compact d levels of Co and Zn converge very slowly with the basis in GW, so where they form a band edge, the gap rests on the DFT code's correction for that basis, and may be off by a few tenths of an eV. But its accuracy isn't established for Co and Zn, where the error may be larger.", "The self-energy's off-diagonal terms, which G₀W₀ usually leaves out, are included here. They change its band gap by 0.00 eV, and that figure may be off by an amount that isn't measured for this crystal.", "An edge lies between the mesh's points, where the correction is interpolated. The numerical error is about ±0.25 eV, mostly from the basis. That error's share from the basis isn't measured for this crystal, but is taken as 40% of the correction, and at least 0.25 eV. That of the mixing isn't estimated, and is left out."], "uncertainty_of_the_calculation": {"band gap": "0.25 eV"}}}, "run_times": {"this_calculation": ["G₀W₀@r²SCAN quasiparticle energies with their ground state, 2 runs (14 atoms, 368 bands, 100 eV screening cutoff): 12 s (16 k-points) and 41 s (4×4×4 k-mesh) on 4 vCPUs (Intel Xeon).", "G₀W₀@r²SCAN quasiparticle energies without the basis correction, with their ground state (14 atoms, 4×4×4 k-mesh, 368 bands, 100 eV screening cutoff): 73 s on 4 vCPUs (Intel Xeon).", "G₀W₀@r²SCAN quasiparticle energies with the basis correction, with their ground state (14 atoms, 4×4×4 k-mesh, 285 bands, 100 eV screening cutoff): 90 s on 4 vCPUs (Intel Xeon).", "G₀W₀@r²SCAN quasiparticle energies with the basis correction and off-diagonal terms, with their ground state (14 atoms, 4×4×4 k-mesh, 285 bands, 100 eV screening cutoff): 60 s on 4 vCPUs (Intel Xeon).", "r²SCAN+U single point with band energies, 2 runs (14 atoms, 7×7×7 k-mesh, bands at 3 k-points): 4 to 5 s each on 4 vCPUs (AMD EPYC).", "r²SCAN single point, 2 runs (14 atoms): 5 s (7×7×7 k-mesh) and 6 s (4×4×4 k-mesh) on 4 vCPUs.", "r²SCAN single point with band energies, 4 runs (14 atoms, 4×4×4 k-mesh): from 3 s (bands at 7 k-points) to 5 s (bands at 34 k-points) on 4 vCPUs (AMD EPYC), summing to 15 s.", "r²SCAN+SOC single point with band energies (14 atoms, 4×4×4 k-mesh, with a search for the band edges over many further k-points): 6 s on 16 vCPUs (AMD EPYC).", "Together these used 22 vCPU-minutes."]}}